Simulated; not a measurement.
{"formula": "Ga2SbSe4", "space_group": "P4/nnc", "property": "point defect", "of": {"defect": "S on Se's site"}, "method": {"name": "r²SCAN+rVV10 supercell at one k-point, searched from several starting structures in PBEsol, corrected for its size, and set against HSE06's band edges", "program": "VASP 6.6.1, with our DFT code for the band edges and the permittivity, and pydefect 0.10.1 for the correction"}, "notes": ["Charges from +4 to −2 were calculated, in a supercell of 56 atoms whose images lie 10.8 Å apart. There, at one mean-value k-point, away from Γ, VASP relaxed 23 defect structures with PBEsol, and then, with r²SCAN+rVV10, the best at each charge that the defect held. A relaxation stops, often at its first step in the second functional, once it is predicted to gain under 4 meV more in the first or 8 meV in the second, and that gain is counted. One that runs out of steps may have up to 50 meV left. The size correction (after Kumagai and Oba) uses a static permittivity of 11 to 27 by axis.", "An electron that might trap itself beside it wasn't sought. Only the nearest neighbours are listed, so longer bonds may be left out.", "The remaining notes are on the crystal's structure and ground state.", "The gap in r²SCAN+rVV10 is typically 20 to 30% too narrow, by our tests."], "caution": "Some of these results are doubtful; see the notes after them.", "structure": {"origin_choice": 2, "cell": {"a": 7.666, "c": 12.523}, "sites": [["Ga", "4c", 0.25, 0.75, 0.75], ["Ga", "4d", 0.25, 0.75, 0], ["Sb", "4e", 0.25, 0.25, 0.128], ["Se", "16k", 0.0746, 0.585, 0.126]], "relaxed_in": "r²SCAN+rVV10", "starting_structure": "a guess, made by putting other elements into another crystal's structure, and relaxing or resizing it with learned potentials"}, "values": {"stable_charges": null, "transition_levels": null, "formation_energy_with_fermi_level_at_valence_band_top_eV": null, "formation_energy_with_fermi_level_in_mid_gap_eV": null}, "ground_state": {"method": "r²SCAN+rVV10", "program": "our DFT code", "energy_above_hull_meV_per_atom": 0, "magnetic_order": "none"}, "notes_on_the_results": {"notes": ["The band edges are HSE06's, by our DFT code, 2.5 eV apart. Aligned by the mean electrostatic potential, HSE06's valence-band top lies 0.20 eV below r²SCAN+rVV10's, and its conduction-band bottom 0.26 eV above r²SCAN+rVV10's, whose gap is 2.02 eV with the supercell's settings. These values leave out spin–orbit coupling, which narrows the ground state's gap by 0.07 eV. Unless it is said below, a deep level stays put while those edges move, so its depth changes by that edge's shift.", "The defect's levels aren't settled, since the search for a trapped hole found only one that has at most a quarter of its orbital on any one atom, and whose depth this method can't give.", "What follows is what came out all the same, and none of it is settled. As the Fermi level rises through the gap, the defect's charge goes from 0 to −2. (0/−2) isn't settled: at a charge of −1, its hole might trap itself in so polar a crystal, and no distortion that would trap it was calculated. Whatever that state's energy, the charges 0 and −2 cross 2.24 eV above the valence-band top and 0.24 eV below the conduction-band bottom. The charge of 0 may not be stable at all, since the state at a charge of −1 may lie lower.", "At a charge of 0, it has 2 Ga at 2.30 Å and 1 Sb at 2.80 Å, where Se had 2 Ga at 2.42 Å and 1 Sb at 2.90 Å. At a charge of −2, it has 2 Ga at 2.29 Å and 1 Sb at 3.00 Å, where Se had 2 Ga at 2.42 Å and 1 Sb at 2.90 Å.", "At a charge of +4 it can rearrange, but the best such structure that was found misses being stable by 0.04 eV where it comes nearest: it has 2 Ga at 2.32 Å and 1 Sb at 2.76 Å, where Se had 2 Ga at 2.42 Å and 1 Sb at 2.90 Å.", "Formation energy, not settled: 0.08 eV with the Fermi level in mid-gap (0.08 eV at the valence-band top and −0.41 eV at the conduction-band bottom), under the conditions of growth that favour the defect most, with chemical potentials, counted from the elements at 0 K, of −0.67 eV for S and −0.48 eV for Se, in equilibrium with elemental Sb, solid Sb₂Se₃ from the Materials Project and solid Ga₂S₃ from the Materials Project. Where the energy is below zero, the defect would form until it had moved the Fermi level.", "At a charge of +4 at least one starting structure didn't settle, or rearranged the whole cell, and is left out.", "These further numbers aren't settled. A state at a charge of +2 isn't counted, since a carrier is too loosely held for this method to be trusted on its energy. If it is counted, then by r²SCAN+rVV10's own states, at +4, +3, +2, 0 and −2, (+2/0) lies 0.04 eV above the valence-band top. A carrier in a wide orbital is counted from its band edge there, and moves with it from r²SCAN to HSE06. The energy of a hole in a wide orbital depends on the cell. At its one k-point, the perfect crystal's highest filled level lies 0.09 eV below the valence-band top. At a charge of +1 the search for a trapped hole found one that is bound by 0.22 eV, but only 22% of it lies on its leading atom. The distortion that traps the hole costs 0.38 eV, so that its light would peak at 1.89 eV. With a calculated band mass of 1.8 free-electron masses, a hydrogen-like model would bind the hole at a charge of −1 by roughly 0.25 eV, though it doesn't hold for so tight an orbit."], "on_the_method": {"known_error": "This sort of defect wasn't checked systematically, but donors' levels deeper than 0.1 eV were 0.4 eV from measured ones on average, and anion vacancies' 0.6 eV; formation energies were 0.5 eV off for Schottky and Frenkel pairs, nearly all in halides, and a like calculation of neutral oxygen vacancies was 0.8 eV off."}}, "run_times": {"this_property": ["Our DFT code, r²SCAN single point (28 atoms, 18 k-points): 26 s on 4 vCPUs (Intel Xeon).", "Our DFT code, r²SCAN single point (28 atoms, 75 k-points): 8 s on 16 vCPUs (AMD EPYC).", "Our DFT code, r²SCAN single point with band energies (28 atoms, 18 k-points, bands at 24 k-points): 14 s on 16 vCPUs (AMD EPYC).", "Our DFT code, r²SCAN single point with band energies, 2 runs (28 atoms): 25 s (18 k-points, bands at 3 k-points) and 49 s (32 k-points, bands at 4 k-points) on 4 vCPUs (Intel Xeon).", "Our DFT code, HSE06 single point with band energies (28 atoms, 18 k-points, bands at 2 k-points): 3.5 min on 32 vCPUs (Intel Xeon).", "Our DFT code, r²SCAN DFPT Γ-point phonons, permittivity and Born charges with their ground state (28 atoms, 36 k-points, further k-points of its own for the field's response): 1.7 min on 16 vCPUs (AMD EPYC).", "pydefect, finite-size charge corrections, 49 runs: 2 to 9 s each on 4 vCPUs (AMD EPYC), summing to 3.9 min.", "Its runs, timed or not, include those on the perfect crystal, and any on an element, but not those behind its hull of competing phases."]}}